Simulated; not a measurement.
{"conductor": "TiSi2 (C54)", "space_group": "Fddd", "grain_boundary": "asymmetric 82° boundary (-1 3 -2)/(-1 0 1)", "guest": "N", "series": ["4.97 guests per nm² at the asymmetric 82° boundary (-1 3 -2)/(-1 0 1) of TiSi2 (C54)"], "method_of_the_energies": "Plane-wave PAW DFT in our DFT code, at 0 K, without vibrations or spin–orbit coupling. The periodic cell has 188 atoms, and two boundaries about 16 Å apart, which an inversion makes alike. r²SCAN relaxed its atoms (to 0.015 eV/Å, on a coarser mesh, and without the program's test for saddles) and its third vector. The energies are single points on a mesh of 24 k-points in the whole zone, in a single layer along the normal, with a Gaussian smearing of 0.15 eV extrapolated to none, and with the search for lower electronic states on. Those in PBEsol and RPBE are on r²SCAN's structures, scaled evenly to each method's own bulk volume. The plane waves fade out smoothly around 540 eV in r²SCAN, 510 eV in PBEsol and 510 eV in RPBE. The segregation energy is the mean cost of moving a guest to the boundary from the perfect crystal, so a negative one favours the boundary. In the perfect crystal the guest is taken as an added atom, and has the lowest of 3 forms that r²SCAN relaxed, in holes that a learned potential proposed. That cell is fixed, and has 144 sites and 66 k-points. Any of the host's formula units that are gained or lost count at the bulk's energy. The clean boundary has the same cutoffs and k-points.", "method_of_the_resistance": "Landauer transmission at zero bias between two semi-infinite perfect crystals, from plane-wave PAW DFT in our DFT code, in r²SCAN, PBEsol and LAK (the meta-GGA of Lebeda, Aschebrock and Kümmel), all on one structure. The junction's potential comes from a slab of 262 atoms, with about 15 Å or more of each crystal, k-points that span 38 Å or more, a Gaussian smearing of 0.1 eV and no search for lower electronic states. Each crystal's potential comes from a bulk run of its own. The plane waves fade out smoothly around 540 eV in r²SCAN, 510 eV in PBEsol and 570 eV in LAK. The conductance per area, G, is averaged over the electrons' energies at 300 K, with the atoms at rest, and is summed over 62 inequivalent k-points in r²SCAN, on a fixed mesh of 12×10. With G₁ and G₂ the perfect crystals' ballistic conductances, the specific resistance is 1/G − (1/G₁ + 1/G₂)/2, a formula that takes the arriving electrons' directions to be randomised. 1 fΩ m² is 10⁻¹⁵ Ω m². The junction is one boundary of the periodic cell, cut midway to the next on each side, and not relaxed again. The program's second, refined self-consistent run was left out.", "structure_found_by": "The clean boundary is the lowest that r²SCAN relaxed after a search on learned potentials. Each of its repeats was given 4 guests. 4 independent searches, and one more from their best, made 11,489 trials on the learned PET-MAD-XS, many with annealing, that varied the guests' places and the host's atoms. The learned PET-MAD ranked the best, and another learned potential annealed the lowest again, which led to this form. r²SCAN relaxed 16 candidates, and this is the lowest that ended soundly, as the relaxation's mesh ranked them. No larger repeat was tried, and the search kept the boundary to a layer about 10 Å thick. The host could rebuild, so the added resistance includes any change of the host's own form, and the segregation energy any gain that the clean boundary's search had missed.", "tests": "For three lone O and C atoms at such boundaries in Ru and Cu, finer meshes at the boundary changed the segregation energy by at most 0.025 eV (2.5%). A finer sum over k-points, with 15 Å of each crystal in place of 11, changed the added resistance by at most 3% of itself. Thicker grains weren't tested with a guest. Without one, grains about 1.7 times as thick changed the resistance by 7% in MoSi2, by 4% in Cu and by under 2% in seven other conductors. On 15 ordered grain boundaries in 11 conductors, 25 Å of each crystal in the slab changed the resistance by at most 0.5%. As a second code, SIESTA with TBtrans repeated 21 of our smaller general boundaries and faults in PBEsol, on the same structures and by the same formula. Of those, 9 had guests, and all were drawn at random. Our DFT code's whole resistance differed from SIESTA's by a median 0.9%, and by at most 19%.", "lab_check": "We found no usable measurement of what a known amount of an impurity adds to a boundary's resistance. On elemental metals' clean boundaries this method missed its lab check, as in earlier studies, since real polycrystals resisted up to several times as much. These energies haven't been compared with measurements.", "geometry": {"chosen": "At random, from the boundaries with unlike planes on the two sides that fit a small periodic cell, are turned by over 15° and lie over 10° from a symmetric one. It stands for a general boundary, but isn't a draw from a real film's.", "lower grain": {"plane": "(-1 3 -2)", "along_x": "[-3 -1 0]"}, "upper grain": {"plane": "(-1 0 1)", "along_x": "[0 -1 0]"}, "disorientation_deg": 82, "that_smallest_equivalent_rotation's_axis_from_the_boundary's_normal_deg": 90, "largest_strain_of_either_grain_in_the_plane_percent": 0.24, "r²SCAN_lattice_constants_A": [4.779, 8.228, 8.521]}, "doubts": ["Some of these results are doubtful; see the notes after them."], "guests_per_nm2": 4.97, "segregation_energy_eV": {"r²SCAN": -1.47, "PBEsol": -1.33, "RPBE": -1.31}, "resistance": {"r²SCAN": {"specific_resistance_fOhm_m2": 2.3, "conductance_per_fOhm_m2": 0.2587, "perfect_crystal's_ballistic_conductance_per_fOhm_m2": {"lower grain": 0.629, "upper grain": 0.645}, "percent_of_channels_reflected": {"lower grain": 58.9, "upper grain": 59.9}, "percent_that_must_reflect_for_want_of_a_channel_at_the_same_wavevector_of_this_cell": {"lower grain": 8.0, "upper grain": 10.0}, "change_in_the_resistance_on_every_other_k_point_percent": -0.9}, "PBEsol": {"specific_resistance_fOhm_m2": 2.24, "conductance_per_fOhm_m2": 0.2621, "perfect_crystal's_ballistic_conductance_per_fOhm_m2": {"lower grain": 0.629, "upper grain": 0.645}, "percent_of_channels_reflected": {"lower grain": 58.3, "upper grain": 59.4}, "percent_that_must_reflect_for_want_of_a_channel_at_the_same_wavevector_of_this_cell": {"lower grain": 7.0, "upper grain": 9.0}, "change_in_the_resistance_on_every_other_k_point_percent": -0.4}, "LAK": {"specific_resistance_fOhm_m2": 2.3, "conductance_per_fOhm_m2": 0.2594, "perfect_crystal's_ballistic_conductance_per_fOhm_m2": {"lower grain": 0.634, "upper grain": 0.649}, "percent_of_channels_reflected": {"lower grain": 59.1, "upper grain": 60.0}, "percent_that_must_reflect_for_want_of_a_channel_at_the_same_wavevector_of_this_cell": {"lower grain": 8.0, "upper grain": 10.0}, "change_in_the_resistance_on_every_other_k_point_percent": -0.7}}, "its_range_across_methods_as_percent_of_their_mean": 2.2, "resistivity_that_one_such_boundary_across_a_line_every_10_nm_would_add_uOhm_cm": {"r²SCAN": 23.0, "PBEsol": 22.4, "LAK": 23.0}, "the_clean_boundary": {"r²SCAN_energy_J_m2": 1.03, "specific_resistance_fOhm_m2": {"r²SCAN": 2.01, "PBEsol": 2.01, "LAK": 1.97}}, "added_resistance": {"fOhm_m2": {"r²SCAN": 0.29, "PBEsol": 0.23, "LAK": 0.32}, "as_percent_of_the_clean": {"r²SCAN": 14.3, "PBEsol": 11.7, "LAK": 16.3}, "agreement": "Every method has the resistance rise.", "fOhm_m2_on_every_other_k_point": {"r²SCAN": 0.22, "PBEsol": 0.17, "LAK": 0.25}}, "the_boundary": {"about": "In r²SCAN, against the perfect crystal with as many atoms. An atom is disturbed if its dozen or so nearest neighbours lie, as a root mean square, over 0.25 Å from their places on either side, where one of the wrong element counts as missing. Those counts, the distances and the holes are of the host's atoms alone. A guest's neighbours reach to 1.25 times its shortest bond to another element, allowing for the atoms' sizes.", "guests": [{"height_over_the_boundary's_plane_A": 0.5, "neighbours_A": [["Si", 1.74], ["Si", 1.76], ["Ti", 2.07], ["Ti", 2.26], ["Ti", 2.39]], "Voronoi_volume_A3": 10.4, "Bader_charge_e": -2.22}, {"height_over_the_boundary's_plane_A": 0.3, "neighbours_A": [["Si", 1.75], ["Si", 1.76], ["Ti", 2.1], ["Ti", 2.41]], "Voronoi_volume_A3": 11.0, "Bader_charge_e": -2.14}, {"height_over_the_boundary's_plane_A": 0.5, "neighbours_A": [["Si", 1.73], ["Si", 1.76], ["Ti", 2.03], ["Ti", 2.17]], "Voronoi_volume_A3": 11.5, "Bader_charge_e": -2.19}, {"height_over_the_boundary's_plane_A": -0.7, "neighbours_A": [["Si", 1.75], ["Si", 1.84], ["Ti", 2.16], ["Ti", 2.2], ["Ti", 2.23]], "Voronoi_volume_A3": 10.5, "Bader_charge_e": -2.21}], "the_guest_in_the_bulk": {"sort": "an added atom", "neighbours_A": [["Si", 1.74], ["Si", 1.74], ["Ti", 1.88], ["Ti", 2.3], ["Ti", 2.31]], "Voronoi_volume_A3": 9.1, "Bader_charge_e": -2.22}, "with_the_guests": {"repeat's_area_A2": 80.5, "excess_volume_A3_per_A2": 0.51, "disturbed_atoms_per_nm2": 33.5, "thickness_of_their_layer_A": 6.4, "change_in_pairs_within_2.99_A_per_nm2": {"Si–Si": -8.7, "Si–Ti": -14.9, "Ti–Ti": 0.0}, "shortest_distances_A": {"Si–Si": {"here": 2.44, "in_the_bulk": 2.52}, "Si–Ti": {"here": 2.48, "in_the_bulk": 2.55}, "Ti–Ti": {"here": 3.05, "in_the_bulk": 3.19}}, "roomiest_hole's_distance_to_its_atoms_A": {"here": 2.24, "in_the_bulk": 1.74}}, "clean": {"repeat's_area_A2": 80.5, "excess_volume_A3_per_A2": 0.04, "disturbed_atoms_per_nm2": 29.8, "thickness_of_their_layer_A": 3.9, "change_in_pairs_within_2.99_A_per_nm2": {"Si–Si": 1.2, "Si–Ti": -9.9, "Ti–Ti": 3.7}, "shortest_distances_A": {"Si–Si": {"here": 2.42, "in_the_bulk": 2.52}, "Si–Ti": {"here": 2.44, "in_the_bulk": 2.55}, "Ti–Ti": {"here": 2.93, "in_the_bulk": 3.19}}, "roomiest_hole's_distance_to_its_atoms_A": {"here": 2.03, "in_the_bulk": 1.74}}}, "structure": {"repeat_in_the_plane_A": [[8.2465, 0.0, 0.0], [0.0123, 9.7648, 0.0]], "lower_crystal": {"fills_the_heights_below_A": 0.0, "vectors_A": [[-8.2465, 0.0, 0.0], [-0.0123, -9.7648, 0.0], [-2.0619, -4.3021, 1.0387]], "atoms_A": [["Ti", 2.086, 9.994, 2.598], ["Ti", 4.146, 7.554, 2.596], ["Si", 6.868, 4.547, 1.585], ["Si", 5.539, 5.679, 3.609], ["Si", 5.526, 6.378, 0.493], ["Si", 2.767, 8.729, 4.7]]}, "atoms_between_A": [["Si", 5.52, 6.38, 0.49], ["Si", 3.462, 8.825, 0.497], ["Ti", 0.014, 6.401, 0.523], ["Ti", 6.19, 8.834, 0.535], ["Si", 0.69, 8.854, 0.545], ["Si", 2.747, 6.412, 0.547], ["Si", 1.404, 4.515, 1.518], ["Si", 3.462, 2.068, 1.529], ["Ti", 6.194, 2.086, 1.562], ["Ti", 4.135, 4.526, 1.566], ["Si", 6.864, 4.54, 1.567], ["Si", 0.686, 2.103, 1.579], ["Si", 1.427, 7.544, 2.552], ["Ti", 4.156, 7.556, 2.578], ["Si", 7.584, 0.225, 2.582], ["Si", 6.89, 7.561, 2.618], ["Si", 4.79, 0.258, 2.641], ["Ti", 2.065, 0.24, 2.657], ["Si", 5.548, 5.663, 3.567], ["Si", 7.584, 3.239, 3.584], ["Ti", 0.046, 5.683, 3.606], ["Ti", 2.105, 3.244, 3.612], ["Si", 2.735, 5.716, 3.656], ["Si", 4.809, 3.261, 3.691], ["Si", 5.552, 8.718, 4.623], ["Ti", 0.065, 8.727, 4.652], ["Ti", 6.211, 1.387, 4.71], ["Si", 3.474, 1.373, 4.72], ["Si", 0.683, 1.463, 4.726], ["Si", 2.727, 8.743, 4.776], ["Si", 6.891, 6.864, 5.545], ["Ti", 4.144, 6.886, 5.637], ["Si", 0.712, 4.36, 5.649], ["Si", 1.44, 6.766, 5.65], ["Si", 3.475, 4.4, 5.665], ["Ti", 6.188, 4.455, 5.739], ["Si", 1.347, 0.103, 6.695], ["Si", 7.56, 2.499, 6.768], ["Si", 7.001, 0.024, 6.772], ["Ti", 4.243, 9.7, 6.814], ["Si", 4.811, 2.502, 6.833], ["Ti", 2.057, 2.588, 6.87], ["Si", 7.762, 5.557, 7.571], ["N", 4.489, 7.636, 7.629], ["Si", 5.084, 5.898, 7.711], ["Ti", 2.114, 5.532, 7.831], ["N", 6.525, 6.158, 8.674], ["Si", 2.589, 0.793, 8.722], ["Si", 3.519, 3.35, 8.787], ["Ti", 6.253, 8.234, 8.793], ["N", 1.955, 7.313, 8.795], ["Si", 5.627, 1.113, 8.802], ["Ti", 6.121, 3.782, 8.822], ["N", 4.074, 5.022, 8.824], ["Ti", 0.013, 1.124, 8.843], ["Si", 0.531, 3.694, 8.877], ["Si", 3.435, 8.209, 8.904], ["Si", 0.567, 8.357, 9.078], ["Ti", 2.06, 2.41, 10.767], ["Ti", 4.074, 0.017, 10.789], ["Si", 4.843, 2.451, 10.842], ["Ti", 4.034, 4.903, 10.89], ["Si", 6.89, 9.712, 10.898], ["Si", 7.498, 2.401, 10.913], ["Si", 7.59, 7.253, 10.94], ["Si", 1.314, 9.734, 10.95], ["Ti", 2.054, 7.29, 10.96], ["Si", 1.295, 4.852, 10.967], ["Si", 6.915, 4.822, 10.987], ["Si", 4.772, 7.367, 11.008], ["Si", 3.364, 1.246, 12.958], ["Si", 2.728, 3.676, 12.964], ["Ti", 6.157, 6.168, 12.969], ["Ti", 6.146, 1.271, 12.973], ["Ti", 8.201, 3.707, 12.991], ["Si", 5.404, 3.724, 12.993], ["Si", 5.441, 8.612, 13.007], ["Si", 0.675, 1.275, 13.018], ["Si", 2.757, 8.583, 13.024], ["Ti", 8.206, 8.607, 13.028], ["Si", 3.365, 6.142, 13.032], ["Si", 0.68, 6.159, 13.048], ["Ti", 4.076, 2.545, 15.052], ["Ti", 2.02, 0.117, 15.068], ["Ti", 2.04, 4.98, 15.069], ["Si", 6.859, 2.541, 15.074], ["Si", 1.299, 2.547, 15.075], ["Si", 4.815, 4.984, 15.077], ["Si", 6.879, 7.439, 15.081], ["Ti", 4.092, 7.438, 15.081], ["Si", 7.478, 4.985, 15.082], ["Si", 4.801, 0.115, 15.084], ["Si", 7.482, 0.113, 15.091], ["Si", 1.315, 7.431, 15.104]], "upper_crystal": {"fills_the_heights_above_A": 16.117, "vectors_A": [[0.0062, 4.8824, 0.0], [-8.2465, 0.0, 0.0], [4.1222, -1.1683, 2.0842]], "atoms_A": [["Ti", 2.031, 9.874, 15.076], ["Ti", 4.089, 7.434, 15.075], ["Si", 7.488, 4.992, 15.076], ["Si", 4.808, 4.992, 15.076], ["Si", 6.872, 7.433, 15.075], ["Si", 1.306, 7.433, 15.075]]}}, "notes_on_the_results": {"doubts": ["The host has changed its form, which the added resistance includes. With the guests taken out again, r²SCAN relaxes it to 0.11 eV a repeat above the clean form, where it has 1.84 fΩ m² against the clean form's 2.01.", "Fewer than two of the independent searches ended on a form that r²SCAN puts within 0.03 J/m² of this one, so a lower one may well exist."]}, "run_times": ["search for the boundary's low forms, on the learned potentials PET-MAD-XS and PET-MAD, 5 runs: 5,459 to 5,485 s each on 32 vCPUs (AMD EPYC).", "anneals by molecular dynamics, and relaxations with a learned potential, and not DFT (188 atoms): 770 s on one shared H100.", "r²SCAN relaxation of a form of the boundary, in our DFT code, 16 runs (188 atoms): 156 to 619 s each on 16 vCPUs (AMD EPYC, AMD EPYC 9755, AMD EPYC 9R45, Intel Xeon, Intel Xeon Platinum 8488C).", "r²SCAN single points of the grains' perfect crystals, in our DFT code, 2 runs (6 atoms): 7 to 14 s each on one H100.", "r²SCAN relaxation of the clean boundary, in our DFT code (180 atoms): 10 s on one H100.", "relaxations of the guest in the perfect crystal's holes, on the learned potential PET-MAD (145 atoms): 237 s on 32 vCPUs (AMD EPYC).", "r²SCAN relaxation of the guest in the perfect crystal, in our DFT code, 3 runs (145 atoms): 11 to 12 s each on one H100.", "r²SCAN single point of the perfect supercell, in our DFT code (144 atoms): 43 s on 16 vCPUs (AMD EPYC).", "r²SCAN single point of the guest in the perfect crystal, in our DFT code (145 atoms): 57 s on one H100.", "r²SCAN single point of the perfect supercell, in our DFT code (144 atoms): 47 s on one H100.", "PBEsol relaxation of the bulk, in our DFT code (6 atoms): 30 s on 16 vCPUs (AMD EPYC).", "PBEsol single point of the guest in the perfect crystal, in our DFT code (145 atoms): 35 s on one H100.", "PBEsol single point of the perfect supercell, in our DFT code (144 atoms): 27 s on one H100.", "RPBE relaxation of the bulk, in our DFT code (6 atoms): 29 s on 16 vCPUs (AMD EPYC).", "RPBE single point of the guest in the perfect crystal, in our DFT code (145 atoms): 38 s on one H100.", "RPBE single point of the perfect supercell, in our DFT code (144 atoms): 27 s on one H100.", "r²SCAN single point of the bicrystal with its guests, in our DFT code (188 atoms): 1,276 s on 16 vCPUs (AMD EPYC).", "PBEsol single point of the bicrystal with its guests, in our DFT code (188 atoms): 766 s on 16 vCPUs (Intel Xeon 6975P-C).", "PBEsol single points of the grains' perfect crystals, in our DFT code (6 atoms): 14 s on one H100.", "RPBE single point of the bicrystal with its guests, in our DFT code (188 atoms): 533 s on 16 vCPUs (AMD EPYC).", "RPBE single points of the grains' perfect crystals, in our DFT code (6 atoms): 13 s on one H100.", "r²SCAN single point of the bicrystal, in our DFT code (180 atoms): 41 s on one H100.", "PBEsol single point of the bicrystal, in our DFT code (180 atoms): 22 s on one H100.", "RPBE single point of the bicrystal, in our DFT code (180 atoms): 25 s on one H100.", "r²SCAN transmission in our DFT code (262 atoms): 2,943 s on 32 vCPUs (Intel Xeon).", "PBEsol transmission in our DFT code (262 atoms): 984 s on 32 vCPUs (AMD EPYC).", "LAK transmission in our DFT code (262 atoms): 4,079 s on 32 vCPUs (AMD EPYC 9755).", "r²SCAN transmission in our DFT code, 2 runs (258 atoms): 101 to 105 s each on one H100.", "PBEsol transmission in our DFT code (258 atoms): 84 s on one H100.", "LAK transmission in our DFT code (258 atoms): 111 s on one H100.", "r²SCAN relaxation of the boundary with its guests taken out again, in our DFT code (180 atoms): 290 s on 16 vCPUs (Intel Xeon 6975P-C)."]}